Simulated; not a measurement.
{"formula": "Sc3Zn", "space_group": "P6_3/mmc", "property": "magnetic ground state among collinear orders", "method": {"name": "r²SCAN", "program": "dft", "known_error": "On metals with no moment on V to Ni or in an f shell in our tests, it told rightly whether a magnet has a net moment or is an antiferromagnet in 4 of 7, gave moments to 7 of 18 that have no magnetic order, and made weak magnets' moments several times too large. Its competing phases and elements may have used any of our builds. Put on one zero, their energies agreed within 0.13 meV per atom in nine of ten, but about one magnetic run in fifty ended in another state."}, "notes": ["The moments are spins alone, and a site's is that within a sphere whose radius is about 0.4 of its atom's shortest bond."], "caution": "Some of these results are doubtful; see the notes after them.", "structure": {"cell": {"a": 6.223, "c": 5.066}, "sites": [["Sc", "6h", 0.8283, 0.6566, 0.25], ["Zn", "2c", "1/3", "2/3", 0.25]], "relaxed_in": "r²SCAN", "starting_structure": "a calculated one from the Alexandria database"}, "values": {"magnetic_order": "antiferromagnetic", "kind_of_order_is_decided_in_this_method": false, "net_moment_μB_per_formula_unit": 0.0, "site_moments_μB": {"Sc": [0.3, -0.3, 0.22, -0.22], "Zn": [0.03, -0.03]}, "list_of_orders": [{"order": "parallel spins", "energy_meV_per_magnetic_atom": 0}, {"order": "spins opposed in none of the Sc–Sc pairs at 3.14 Å and half at 4.35 Å (0.2 μB on only 2/3 of the Sc)", "energy_meV_per_magnetic_atom": 0.3}, {"order": "the ground state's order (spins opposed in 1/3 of the Sc–Sc pairs at 3.14 Å and 1/3 at 4.35 Å)", "energy_meV_per_magnetic_atom": 0.4}, {"order": "spins opposed in half of the Sc–Sc pairs at 3.14 Å and half at 4.35 Å", "energy_meV_per_magnetic_atom": 3.1}]}, "ground_state": {"method": "r²SCAN", "program": "dft", "energy_above_hull_meV_per_atom": 85}, "notes_on_the_results": {"notes": ["By their coarse meshes of k-points, the list's energies can be several meV off.", "Learned potentials relaxed some other structures of this formula and put them higher, and DFT didn't calculate them, so one may still be lower.", "The magnetic order is undecided, since the lowest states are too close to rank with confidence. One of them has a net moment of 0.9 μB per formula unit, and the values are for another. Spins are parallel out to 3.02 Å, and opposed in 1/3 of the Sc–Sc pairs at 3.14 Å and in 2/3 at 3.21 Å. DFT often gives a metal weak moments that the real one lacks, so this one's may not be real.", "This is the lowest state found from 12 collinear starts. The list's distances and energies, per Sc, are from rougher runs with fewer k-points, on the structure relaxed from parallel spins. With the two compared states relaxed and with the full k-points, this state lies 0.4 meV per Sc below parallel spins. The list leaves out the state without moments, which lies at +24."]}}